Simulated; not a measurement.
{"formula": "LaCu6Zn6", "space_group": "Immm", "property": "Bader charges", "method": {"name": "r²SCAN, with Bader's analysis of the density", "program": "our DFT code", "known_error": "In our tests on over 100 crystals, our DFT code's and VASP's mean charges of an element differed by 0.01 e in the median, and by about 0.3 e at most, in perchlorates, where our DFT code's match a calculation with all the electrons."}, "notes": ["Sites are numbered by element in the order of the structure's list, and are given only where an element's atoms differ by 0.05 e or more.", "A Bader charge is not an oxidation state: in a salt it's usually smaller, and in an alloy it also counts how the atoms share the space.", "Our own script averages the atoms' charges, and gives any maximum of the density on a bond between two like atoms of a non-metal or metalloid to those atoms.", "Electrons between the atoms, as in an electride, count as an atom's unless the density has a maximum there."], "structure": {"cell": {"a": 4.859, "b": 8.725, "c": 8.877}, "sites": [["La", "2a", 0, 0, 0], ["Cu", "4h", 0, 0.2669, 0.5], ["Cu", "8k", 0.25, 0.25, 0.25], ["Zn", "4g", 0, 0.3513, 0], ["Zn", "4i", 0, 0, 0.3542], ["Zn", "4j", 0.5, 0, 0.2206]], "relaxed_in": "r²SCAN", "starting_structure": "a calculated one from the Alexandria database"}, "values": {"mean_charges_e": {"La": 1.45, "Cu": -0.26, "Zn": 0.02}, "charges_of_unlike_sites_e": {"Zn1": 0.05, "Zn2": 0.05, "Zn3": -0.04}, "mean_basin_volumes_Å3": {"La": 20.5, "Cu": 13.7, "Zn": 14.3}}, "ground_state": {"method": "r²SCAN", "program": "our DFT code", "energy_above_hull_meV_per_atom": 52, "magnetic_order": "none"}, "run_times": {"this_property": ["Our DFT code, r²SCAN single point with Bader charges (13 atoms, 500 k-points): 19 s on 16 vCPUs (AMD EPYC)."]}}